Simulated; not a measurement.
{"formula": "ScHfSi2", "space_group": "Amm2", "property": "relaxed structure and formation energy", "method": {"name": "r²SCAN", "program": "dft", "known_error": "On alloys and other crystals with few anions or none in our tests, it missed measured formation enthalpies by 0.05 eV per atom and volumes by 1.5% on average. Its competing phases and elements may have used any of our builds. Put on one zero, their energies agreed within 0.13 meV per atom in nine of ten, but about one magnetic run in fifty ended in another state."}, "notes": ["A learned potential took the relaxation's first steps, and DFT finished it. No distortion of lower symmetry was looked for, except any that an order of spins or orbitals brings, so the crystal may be unstable against one.", "The values with spin–orbit coupling rest on a further run, with no atom moved. All the others leave it out.", "The hull is built from a list of measured and predicted phases of these elements, in the same method. Most of those were relaxed by a learned potential and then loosely by DFT, which in a few left the potential's cell as it was.", "In our tests the cohesive energies of 22 transition metals missed by 0.4 eV per atom on average, and a compound carries its elements' errors in proportion.", "The states at the Fermi level are averaged over about 0.1 eV.", "A label such as Si1 counts that element's sites, in the structure's order.", "The formation energy is relative to hcp Sc (ferromagnetic in r²SCAN, unlike the real metal; the moments lower that metal by about 40 meV per Sc atom), hcp Hf and diamond Si.", "Our list of phases has no other structure of this formula, so none was compared.", "The relaxed crystal is itself among the listed phases, one from the Materials Project."], "values": {"formation_energy_eV_per_atom": -0.847, "energy_above_hull_meV_per_atom": 16, "cohesive_energy_eV_per_atom": 5.78, "band_gap_eV": 0.0, "states_at_fermi_level_per_eV_per_atom": 0.37, "unenhanced_sommerfeld_coefficient_mJ_per_K2_per_mol_of_atoms": 0.87, "density_g_per_cm3": 6.68, "volume_Å3_per_atom": 17.38, "magnetic_order": "none", "formation_energy_with_spin_orbit_eV_per_atom": -0.846, "band_gap_with_spin_orbit_eV": 0.0, "states_at_fermi_level_with_spin_orbit_per_eV_per_atom": 0.37, "dimensions_of_bonding": 3, "is_polar": true, "nearest_neighbours_Å": {"Si–Si": 2.45, "Sc–Si": 2.71, "Hf–Si": 2.72}, "neighbours": {"Sc": "7 Si (1 at 2.71, 4 at 2.73 and 2 at 2.92 Å) and 6 Hf (2 at 3.34 and 4 at 3.41 Å)", "Hf": "7 Si (4 at 2.72, 1 at 2.74 and 2 at 2.89 Å), 6 Sc (2 at 3.34 and 4 at 3.41 Å) and 2 Hf at 3.70 Å", "Si1": "2 Si at 2.45 Å (98° apart), 3 Sc (1 at 2.71 and 2 at 2.92 Å) and 4 Hf at 2.72 Å", "Si2": "2 Si at 2.45 Å (98° apart), 4 Sc at 2.73 Å and 3 Hf (1 at 2.74 and 2 at 2.89 Å)"}, "shortest_distances_of_other_pairs_Å": {"Sc–Sc": 3.7}, "lowest_mixture_of_other_formulas": [{"formula": "HfSi", "space_group": "Pnma", "share_of_atoms": 0.5, "formation_energy_eV_per_atom": -0.857, "structure_is_from": "the Materials Project"}, {"formula": "ScSi", "space_group": "Cmcm", "share_of_atoms": 0.5, "formation_energy_eV_per_atom": -0.87, "structure_is_from": "the Materials Project"}], "energy_above_that_mixture_meV_per_atom": 16}, "structure": {"cell": {"a": 3.701, "b": 3.821, "c": 9.835}, "sites": [["Sc", "2a", 0, 0, 0], ["Hf", "2b", 0.5, 0, 0.283], ["Si", "2a", 0, 0, 0.7245], ["Si", "2b", 0.5, 0, 0.5618]], "relaxed_in": "r²SCAN", "before_relaxation": {"source": "a calculated one from the Materials Project", "space_group": "Amm2", "cell": {"a": 3.697, "b": 3.831, "c": 9.826}, "sites": [["Sc", "2a", 0, 0, 0], ["Hf", "2b", 0.5, 0, 0.2824], ["Si", "2a", 0, 0, 0.7248], ["Si", "2b", 0.5, 0, 0.5611]]}}, "notes_on_the_results": {"notes": ["No lower state came from starting with parallel or opposed spins."]}, "run_times": {"relaxation_and_ground_state": ["r²SCAN single point, 11 runs: from 8 s (4 atoms, 120 k-points, spin-polarised) to 32 s (8 atoms, 240 k-points, spin-polarised, light settings) on 4 vCPUs, summing to 2.7 min.", "r²SCAN single point (8 atoms, 270 k-points, spin-polarised, light settings): 9 s on 16 vCPUs (AMD EPYC).", "r²SCAN relaxation, 2 runs (4 atoms): 16 s (576 k-points, 6 steps) and 31 s (3,240 k-points, 5 steps) on 4 vCPUs.", "r²SCAN single point with band energies (4 atoms, 720 k-points, bands at 491 k-points): 15 s on 4 vCPUs (AMD EPYC 9R45).", "r²SCAN single point with density of states (4 atoms, 2,048 k-points): 18 s on 4 vCPUs (Intel Xeon 6975P-C).", "r²SCAN+SOC single point with density of states (4 atoms, 2,048 k-points): 4.8 min on 4 vCPUs (AMD EPYC 7571).", "Together these used 38 vCPU-minutes."]}}